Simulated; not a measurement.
{"formula": "VSe2", "space_group": "P-3m1", "property": "a calculation that gave no result", "of": {"calculation": "a core-hole calculation", "settings": {"element": "Se", "functional": "hse06"}}, "method": {"name": "a core-hole calculation in HSE06, for the crystal as relaxed in r²SCAN+rVV10", "program": "dft"}, "notes": ["The remaining notes are on the crystal's structure and ground state.", "Without a U, r²SCAN+rVV10 can turn an insulating sulfide or selenide with moments into a metal, as r²SCAN did GaV₄S₈ in our tests, though most such metals had no gap in HSE06 either.", "r²SCAN+rVV10 can give a metal moments that are too large, or that the real one lacks, and can choose the wrong order."], "caution": "The crystal's structure or ground state is in some doubt; see the notes after the results.", "structure": {"cell": {"a": 3.407, "c": 6.127}, "sites": [["V", "1a", 0, 0, 0], ["Se", "2d", "1/3", "2/3", 0.2498]], "relaxed_in": "r²SCAN+rVV10", "starting_structure": "a calculated one from the Materials Project"}, "ground_state": {"method": "r²SCAN+rVV10", "program": "dft", "energy_above_hull_meV_per_atom": 11, "magnetic_order": "ferromagnetic", "kind_of_order_is_decided_in_this_method": false}, "notes_on_the_results": {"notes": ["The supercell needed more memory than a run is given here.", "The remaining notes are on the crystal's structure and ground state.", "Another structure of this formula, one built by analogy with a form of TaSe₂, in space group R3m, lies 5 meV per atom below the crystal.", "The magnetic order is undecided, since the lowest states are too close to rank with confidence."]}, "run_times": {"this_calculation": ["HSE06 single point (3 atoms, 432 k-points, spin-polarised): 15 min on 16 vCPUs (AMD EPYC).", "HSE06 ΔSCF core-level binding energy from a ground state and a core-hole run, out of memory (36 atoms, 36 k-points, spin-polarised): 10 s on 32 vCPUs (AMD EPYC).", "Together these used 4.2 vCPU-hours."]}}